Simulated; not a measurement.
{"formula": "Cs3Nb2AsSe11", "space_group": "Cc", "property": "the gap and the moments in a hybrid functional", "method": {"name": "a hybrid functional, starting from the crystal as relaxed in r²SCAN+rVV10", "program": "dft", "settings": {"hybrid": "r2SCAN0"}, "run_in": "r²SCAN0", "as_run": ["The DFT code calculated the crystal as relaxed in r²SCAN+rVV10, with no atom moved, in r²SCAN0, which has 25% exact exchange at every range, with the rest of exchange and correlation from r²SCAN."], "in_general": "Bands and any moments are made self-consistent in the hybrid from the ground state's magnetic order, with atoms held and without spin–orbit coupling. The less a crystal screens, the more exact exchange it needs. In our tests against 125 nonmagnetic solids' measured gaps, HSE06 was mostly nearer where PBE0 gave under 5 eV, which averaged 0.5 too wide. PBE0 was nearer above. Beyond 6.5 eV both fell short. The DFT code gives the levels and the moments, and our own scripts find the band edges among them."}, "notes": ["The DFT code calculated the crystal as relaxed in r²SCAN+rVV10, with no atom moved, in r²SCAN0, which has 25% exact exchange at every range, with the rest of exchange and correlation from r²SCAN."], "structure": {"cell": {"a": 15.275, "b": 13.748, "c": 10.223, "beta": 98.51}, "sites": [["Cs", "4a", 0, 0.0682, 0], ["Cs", "4a", 0.1064, 0.4217, 0.7595], ["Cs", "4a", 0.2501, 0.0761, 0.6695], ["Nb", "4a", 0.1967, 0.2325, 0.2742], ["Nb", "4a", 0.3784, 0.2998, 0.0877], ["As", "4a", 0.4628, 0.1658, 0.8279], ["Se", "4a", 0.0268, 0.1659, 0.6712], ["Se", "4a", 0.0874, 0.31, 0.0856], ["Se", "4a", 0.1132, 0.3379, 0.4324], ["Se", "4a", 0.1305, 0.0868, 0.3299], ["Se", "4a", 0.2024, 0.2122, 0.0195], ["Se", "4a", 0.2929, 0.4608, 0.029], ["Se", "4a", 0.3005, 0.4055, 0.2478], ["Se", "4a", 0.3229, 0.2586, 0.4736], ["Se", "4a", 0.3638, 0.1716, 0.2918], ["Se", "4a", 0.3907, 0.1115, 0.013], ["Se", "4a", 0.3954, 0.3221, 0.8352]], "relaxed_in": "r²SCAN+rVV10", "starting_structure": "a measured one from the Crystallography Open Database"}, "values": {"band_gap_by_r²SCAN0_in_eV": 2.75}, "notes_on_the_results": {"notes": ["Band gap (r²SCAN0): 2.75 eV, indirect, from Γ to a point near k = (0.89, 0, −0.56). The least direct gap is 2.87 eV, at a point near k = (0.89, 0, −0.56). r²SCAN+rVV10's own gap is 1.41 eV, and its least direct gap is 1.52 eV. Here k is in the reciprocal axes of the conventional cell."]}, "run_times": {"this_calculation": ["r²SCAN0 single point with band energies (34 atoms, 9 k-points, bands at 7 k-points): 2.8 min on 32 vCPUs (AMD EPYC)."]}}